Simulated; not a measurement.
{"formula": "TiTe", "space_group": "P-6m2", "property": "optical response and colour of a metal", "method": {"name": "r²SCAN", "program": "dft", "known_error": "In our tests on 21 metals, its reflectance near 633 nm missed the measured one by 4 percentage points in the median, but by 19 to 28 in copper, TiN and AuAl₂, and in an earlier test by 38 in VN."}, "notes": ["The spectrum is that of independent particles, without local fields or spin–orbit coupling. The free electrons' damping isn't calculated, but taken as 0.1 eV. The transitions between bands are smeared by 0.1 eV, and their lifetimes, which would smooth peaks and dips, are left out.", "A reflectance is a flat surface's at normal incidence, and the colour is that of its mirror reflection in daylight. They and ε are means over polarisations. The film is free-standing and has that mean ε, and the sunlight is AM1.5G. The sphere is far smaller than the wavelength, and a value for a range is a mean over photon energy. The dip is the lowest clear local minimum from 390 to 750 nm, and its place is only rough."], "caution": "Some of these results are doubtful; see the notes after them.", "structure": {"cell": {"a": 3.673, "c": 3.636}, "sites": [["Ti", "1a", 0, 0, 0], ["Te", "1d", "1/3", "2/3", 0.5]], "relaxed_in": "r²SCAN", "starting_structure": "a calculated one from the Open Quantum Materials Database"}, "values": {"unscreened_plasma_energy_of_free_electrons_eV": null, "polarisation_of_plasmon_and_onset": "none, as they are those of the mean ε", "lowest_plasmon_eV": null, "interband_onset_eV": null, "reflectance_percent": {"450 nm": 43, "550 nm": 42, "633 nm": 48, "650 nm": 47}, "permittivity_at_633_nm": {"ε1": 9.1, "ε2": 18}, "dip_in_reflectance": {"wavelength_nm": 540, "reflectance_percent": 42}, "interband_ε2": {"0.5 eV": 30, "0.75 eV": 30, "1 eV": 32, "1.25 eV": 22, "1.5 eV": 17, "2 eV": 18, "3 eV": 16, "5 eV": 9.4}, "colour_CIELAB": {"L*": 72, "a*": 3, "b*": 0, "C*": 3}, "sunlight_absorbed_by_an_opaque_piece_percent": 52, "daylight_through_a_10_nm_film_percent": 28, "width_of_hyperbolic_range_eV": 0.0, "absorption_of_a_small_sphere_in_water_um2_per_um3": {"400 to 700 nm": 12, "700 to 1350 nm": 5.1}, "mean_interband_ε2_from_800_to_2500_nm": 27}, "ground_state": {"method": "r²SCAN", "program": "dft", "energy_above_hull_meV_per_atom": 111, "magnetic_order": "none"}, "notes_on_the_results": {"notes": ["In this method it is a semimetal, whose few free carriers depend on how the Fermi level is smeared. Their plasma energy comes out about 1.1 eV (1.0 across c and 1.2 along c), which is too rough to count as a value, and the plasmon gets none either.", "Up to 8 eV, the mean ε₂ of the transitions between bands has local peaks of 35 at 0.9 eV and 14 at 4.0 eV. It is already over 1 at 0.3 eV, the lowest energy that is looked at, so no onset is given.", "At 633 nm, depending on the polarisation, it reflects 46% across c and 52% along c, a contrast of 6 points.", "Between 0.5 and 5 eV, a small sphere of it in water absorbs with its most prominent peak at 3.44 eV, where its cross-section for each volume is 29 μm² per μm³ and ε is 0.49 + 10i for the polarisation that absorbs most. By 5 eV that cross-section has risen further, to 52. The sphere's plasmon needs ε₁ near −3.5 and a small ε₂.", "From 6.61 eV to 7.27 eV, ε₁ is negative for one polarisation and positive for another, and that is the widest of several such stretches. But to count as hyperbolic it has to be larger in size than ε₂ in both, and no such range is 0.05 eV wide. Within that stretch it comes nearest at 6.96 eV, where ε is 1.3 + 5.4i across c and −2.1 + 6.3i along c.", "The remaining notes are on the crystal's structure and ground state.", "Another structure of this formula, one built by analogy with a form of ZrTe, in space group Pnma, lies 68 meV per atom below the crystal."]}, "run_times": {"this_property": ["r²SCAN single point with independent-particle optics (2 atoms, 12×12×12 k-mesh, 33 bands, k·p interpolation between the k-points): 19 s on 4 vCPUs (AMD EPYC)."]}}